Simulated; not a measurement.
{"formula": "Zn2(TeO3)Br2", "space_group": "Pccn", "property": "barrier to an ion's migration", "of": {"ion": "Zn", "charge": 2, "mechanism": "interstitial", "path": "the easiest"}, "method": {"name": "r²SCAN+rVV10 in a supercell, on paths from nudged elastic bands in the learned potential PET-MAD", "program": "The DFT code, with UPET 0.3.1 and ASE 3.30 for the paths", "known_error": "For insulators' own interstitials we have compared only four barriers with measurements, and plain r²SCAN was 0.2 to 0.4 eV too low for F in three fluorites, and 0.06 for Ag in AgBr."}, "notes": ["The barrier is the least energy, above the lowest form of one isolated interstitial, at which the hops that were found join into an endless path. The energy to make the interstitial, its binding to other defects, and zero-point motion are left out.", "The supercell has 128 atoms and repeats every 13.0 Å, with the crystal's lattice held. The interstitial is made by adding Zn²⁺, against a uniform background charge, so no polaron goes with it.", "The potential's own figures and the hops' lengths come from structures that the learned potential PET-MAD relaxed and DFT didn't. The potential was trained on r²SCAN, and has no notion of charge.", "An element's sites are numbered in the order in which the structure lists them.", "The search follows a limited number of forms and hops, and can miss a lower path.", "Fixed settings of the search for hops, unless a run says otherwise: BFGS relaxes the defect's forms to 0.015 eV/Å or for 150 steps, whichever comes first. Each hop is first relaxed halfway along, in up to 5 of the roomiest ways past the atoms in between. Only hops that may bear on a barrier, and a few more, get a band, by one of those ways. Another way gets one only if its middle lies below that band's top, so a lower way can be missed. A band starts with 5 to 9 images between its ends, and has springs of 1 eV/Å² and the improved tangent. FIRE moves it to 0.3 eV/Å or for 25 steps, and then, with its top image climbing and looser limits for the others, to 0.04 eV/Å or for 80 steps. A band that passes a resting place is split there. A top image that hasn't settled is then moved on its own, by BFGS. A hop is given up if its ends relax to other places, if over 0.12 eV/Å is left on its top image, or if an atom jumps over 2.2 Å between images. In a larger cell BFGS relaxes each form and saddle to 0.01 eV/Å or for 110 steps, with a saddle kept from moving along its unstable mode, or along its band if none is found. It counts as lost there if its fastest atom's distance to one of its 4 nearest neighbours changes by over 0.3 Å. Any band still running 120 minutes into the search is stopped, and so is any relaxation at 180 minutes.", "Fixed settings of the denser bands in PET-MAD: up to 12 hops that still have no saddle, and may decide the easiest path or the barrier that was asked for, get such bands from two starts, and keep the lower. Those have 7 to 35 images between their ends, whatever number the run has set, and springs of 5 eV/Å². FIRE moves them whole for up to 250 steps, and only then do their top images climb, by BFGS. They are given up 220 minutes into the search, and in this potential the search's other two limits on time are 180 minutes longer than usual.", "Fixed settings of DFT's correction of a hop: it takes up to 10 quasi-Newton steps, which start from the potential's force constants and move no atom over 0.2 Å. They end once the next is predicted to change the energy by under 0.02 eV, or 0.06 after the last that is allowed, and that change is added. A saddle whose first forces reach 0.15 eV/Å (rms) is also tested by a step off it, if any step is left.", "The values leave out spin–orbit coupling.", "The remaining notes are on the crystal's structure and ground state.", "The gap in r²SCAN+rVV10 is typically 20 to 30% too narrow, by our tests.", "With spin–orbit coupling a gap in r²SCAN+rVV10 is usually too narrow, so it needn't be nearer the real one than the gap without."], "caution": "Some of these results are doubtful; see the notes after them.", "values": {"barrier_eV": 0.72, "path_crosses_the_crystal": "along ⟨110⟩, or along a like direction in a separate row", "hops_calculated_in_DFT": [{"between": "form A and form C", "length_Å": 1.65, "saddle_above_the_lowest_form_eV": 0.52}, {"between": "form C and form C", "atoms_move_in_step": false, "atoms_move_by_Å": [3.16, 1.65, 1.65], "saddle_above_the_lowest_form_eV": 0.52}, {"between": "form C and form F", "length_Å": 1.03, "saddle_above_the_lowest_form_eV": 0.56}, {"between": "form A and form E", "atoms_move_in_step": false, "atoms_move_by_Å": [2.08, 1.95], "saddle_above_the_lowest_form_eV": 0.57}, {"between": "form F and form E", "atoms_move_by_Å": [1.57, 1.39, 0.92], "saddle_above_the_lowest_form_eV": 0.72}, {"between": "form B and form D", "length_Å": 2.57, "saddle_above_the_lowest_form_eV": 0.76}, {"between": "form B and form F", "atoms_move_in_step": false, "atoms_move_by_Å": [2.99, 1.39], "saddle_above_the_lowest_form_eV": 0.76}, {"between": "form A and form H", "atoms_move_by_Å": [2.77, 2.63, 1.24], "saddle_above_the_lowest_form_eV": 0.76}, {"between": "form B and form C", "atoms_move_in_step": false, "atoms_move_by_Å": [3.15, 1.99], "saddle_above_the_lowest_form_eV": 0.76}, {"between": "form A and form I", "atoms_move_by_Å": [2.02, 1.26], "saddle_above_the_lowest_form_eV": 0.91}, {"between": "form A and form A", "length_Å": 3.87, "direction": "in the ac plane", "saddle_above_the_lowest_form_eV": 0.95}, {"between": "form D and form I", "atoms_move_by_Å": [1.92, 1.26], "saddle_above_the_lowest_form_eV": 0.97}, {"between": "form B and form E", "atoms_move_by_Å": [3.0, 0.92], "saddle_above_the_lowest_form_eV": 1.06}, {"between": "form C and form H", "atoms_move_by_Å": [3.16, 1.99, 1.24], "saddle_above_the_lowest_form_eV": 1.12}], "energy_above_the_lowest_form_eV": {"form A": 0.0, "form C": 0.48, "form F": 0.49, "form E": 0.54}, "neighbours_of_the_ion_that_moves_farthest": {"at_the_limiting_saddle": "2 O at 1.96 to 2.22 Å and 2 Br at 2.33 to 2.36 Å", "nearest_other_atom_there": "Zn at 2.76 Å", "nearest_O_there_had_they_not_moved": "2.03 to 2.68 Å"}, "by_the_learned_potential_alone": {"barrier_without_size_correction_eV": 0.78, "energies_along_the_limiting_hop_without_size_correction_eV": [0.55, 0.57, 0.75, 0.78, 0.78, 0.64, 0.55], "limiting_hop_bows_by_Å": 0.2}}, "structure": {"cell": {"a": 10.487, "b": 15.97, "c": 7.647}, "sites": [["Zn", "8e", 0.0089, 0.1078, 0.1591], ["Zn", "8e", 0.2361, 0.0237, 0.3998], ["Te", "8e", 0.0286, 0.0945, 0.7104], ["Br", "8e", 0.0877, 0.2122, 0.3471], ["Br", "8e", 0.2078, 0.6287, 0.4423], ["O", "8e", 0.0575, 0.0108, 0.3065], ["O", "8e", 0.0893, 0.0778, 0.94], ["O", "8e", 0.1895, 0.0535, 0.6447]], "relaxed_in": "r²SCAN+rVV10", "starting_structure": "a measured one from the Crystallography Open Database"}, "ground_state": {"method": "r²SCAN+rVV10", "program": "dft", "energy_above_hull_meV_per_atom": 0, "magnetic_order": "none"}, "notes_on_the_results": {"notes": ["As the potential relaxes it in this supercell, without DFT, the interstitial can rest in several forms. Form A is at (0.22, 0.18, 0.03), with 2 O at 2.07 to 2.12 Å and 3 Br at 2.49 to 2.63 Å. Form B, which is 0.44 eV higher, is at (0.22, 0.76, 0.13), with 4 Br at 2.44 to 2.51 Å. Form C, which is 0.49 eV higher, is a pair of Zn atoms 3.55 Å apart, in place of one on a site of Zn1. Form D, which is 0.52 eV higher, is at (0.63, 0.24, 0.06), with 4 Br at 2.40 to 2.49 Å, 1 Te at 3.37 Å and 1 Zn at 3.10 Å. Form E, which is 0.55 eV higher, is a pair of Zn atoms 2.83 Å apart, in place of one on a site of Zn2. Form F, which is 0.56 eV higher, is a pair of Zn atoms 3.09 Å apart, in place of one on a site of Zn1. Form H, which is 0.71 eV higher, is a pair of Zn atoms 2.76 Å apart, in place of one on a site of Zn2. Form I, which is 0.77 eV higher, is a pair of Zn atoms 2.74 Å apart, in place of one on a site of Zn1. Form G is 0.68 eV higher.", "The path passes a resting place that DFT didn't calculate, and that the potential, on a structure that it alone relaxed, puts within 0.04 eV of the lowest form. If DFT had it lower than that form, the barrier would be higher by the difference. For the interstitial, DFT's energy is that of a structure which the potential relaxed and DFT didn't, since DFT's forces on it were already small.", "The barrier isn't corrected for the strain between the defect and its periodic copies, which is often worth 0.1 eV. The potential's correction, from a cell of 256 atoms (15.3 Å), wasn't applied, since its energies shift there against each other by up to 0.50 eV, which is more than strain would explain, so the cell's size may matter more than usual. With the larger cell's energies, the potential's own barrier would go from 0.78 to 0.71 eV. No elastic band was run there, and its forms and saddles were only relaxed again, so one of them may have turned into another. By a sum over point charges, the charge's interaction with its copies makes the barrier too high by about 0.4 eV divided by the static permittivity, which wasn't calculated.", "On the potential's interstitial and saddle, r²SCAN+rVV10 found forces of 0.07 eV/Å (rms). Relaxing the saddle in r²SCAN+rVV10 moved atoms by up to 0.05 Å. That took 1 step for the saddle.", "Of 83 candidate hops, the potential has a finished band for 51. The search dropped 20 of the 83 beforehand, for lying over about 5 eV halfway or for sliding to another resting place. With no correction for the cell's size, it has the limiting hop's top at 0.78 eV. The lowest hops that this calculation left to the potential are one from form A to form A, of 2.22 Å in the ab plane, with its top at 0.28 eV; one from form E to form H, in which 3 atoms move, but not in step, by 1.24, 1.14 and 0.92 Å, at 0.77 eV; one from form D to form G, in which 2 atoms move, but not in step, by 1.40 and 1.29 Å, at 0.89 eV. Those with no finished band include one from form F to form H, in which 3 atoms move, by 1.89, 1.67 and 1.60 Å, whose roughly relaxed middle lies at 1.14 eV.", "By the potential alone, on structures that it relaxed and with its size corrections, joining hops into one network in the ab plane takes 0.01 eV more than its own easiest path. The search sought no hop to a further resting place, which the potential alone puts 0.86 eV above the lowest form in the cell of 128 atoms. That is below the potential's own top for that network's highest hop, so a path by way of it might be lower.", "As the potential relaxes it, form B has equivalent places 0.7 Å apart, which the search counts as one. No saddle was sought for the step between them, so if a network in more directions needs that step, its barrier may be higher.", "Joining hops into one network in all three directions takes 0.83 eV with a size correction, by a calculation that rests partly on structures which only the potential PET-OMat relaxed.", "To the potential this lattice is squeezed, with a mean pressure of 0.9 GPa, which can shift its own values.", "In the supercell the potential has 0.78 eV for the saddle that limits its own easiest path, and on the same structures, with no atom moved, a second potential, PET-OMat, has 0.76 eV.", "The remaining notes are on the crystal's structure and ground state.", "The ground state's band edges weren't searched for again with spin–orbit coupling, so its gap with that may be too wide."]}, "run_times": {"this_property": ["The learned potential PET-MAD, relaxations and nudged elastic bands for an interstitial's hops, then single points of the smaller cell in PET-OMat (129 atoms, at least 51 paths, minima and saddles relaxed again with 257 atoms): 4.0 h on 16 vCPUs (AMD EPYC).", "The learned potential PET-MAD, finite-difference Hessian to precondition DFT's steps, 18 runs (129 atoms): 1.9 to 2.5 min each on 4 vCPUs (Intel Xeon), summing to 38 min.", "r²SCAN+rVV10 single point, 35 runs (129 atoms, 1 k-point, charged cell): 15 to 43 s each on 16 vCPUs, summing to 16 min.", "Together these used 70 vCPU-hours."]}}